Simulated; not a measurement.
{"formula": "SrS", "space_group": "Pm-3m", "property": "Bader charges", "method": {"name": "r²SCAN, with Bader's analysis of the density", "program": "our DFT code", "known_error": "In our tests on over 100 crystals, our DFT code's and VASP's mean charges of an element differed by 0.01 e in the median, and by about 0.3 e at most, in perchlorates, where our DFT code's match a calculation with all the electrons."}, "notes": ["A Bader charge is not an oxidation state: in a salt it's usually smaller, and in an alloy it also counts how the atoms share the space.", "Our own script averages the atoms' charges, and gives any maximum of the density on a bond between two like atoms of a non-metal or metalloid to those atoms.", "The remaining notes are on the crystal's structure and ground state.", "A real form can lie above another if it is made at high pressure or temperature. DFT can also misrank two forms, as r²SCAN puts rutile above anatase, and hcp Co above bcc.", "The gap in r²SCAN is typically 20 to 30% too narrow, by our tests."], "structure": {"cell": {"a": 3.652}, "sites": [["Sr", "1a", 0, 0, 0], ["S", "1b", 0.5, 0.5, 0.5]], "relaxed_in": "r²SCAN", "starting_structure": "a calculated one from the Materials Project"}, "values": {"mean_charges_e": {"Sr": 1.51, "S": -1.51}, "mean_basin_volumes_Å3": {"Sr": 18.4, "S": 30.2}}, "ground_state": {"method": "r²SCAN", "program": "our DFT code", "energy_above_hull_meV_per_atom": 302, "magnetic_order": "none"}, "notes_on_the_results": {"notes": ["The remaining notes are on the crystal's structure and ground state.", "The crystal lies 302 meV per atom above another structure of this formula, a measured one (COD 7101265) in space group Fm-3m."]}, "run_times": {"this_property": ["Our DFT code, r²SCAN single point with Bader charges (2 atoms, 686 k-points): 2 s on 4 vCPUs (AMD EPYC)."]}}